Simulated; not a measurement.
{"formula": "Fe4Al13", "space_group": "C2/m", "property": "relaxed structure and ground state", "method": {"name": "B3LYP", "program": "dft", "in_general": "The crystal is relaxed with density functional theory in a plane-wave PAW code, using B3LYP, a hybrid functional that was fitted to molecules, with a fifth of exact exchange, with spin. DFT starts from a learned potential's guess (PET-MAD or PET-OMat) where that lies near the starting structure, and from the starting structure too where the guess goes far. A few collinear magnetic orders are tried wherever a moment survives, and the relaxation keeps the starting symmetry unless such an order lowers it. All this is at 0 K, for perfectly ordered crystals, without zero-point energy, spin–orbit coupling, a Hubbard U or long-range dispersion forces. Here r²SCAN relaxes each crystal first and searches its magnetic orders. B3LYP then relaxes it again on a coarser k-mesh, and its energy is corrected to the usual mesh by the change that r²SCAN shows between the two. In HSE06, where we tested it, that leaves an error of about 2 meV per atom in an insulator, and up to 20 in a metal. Where both functionals give a crystal no moments and a gap of over 0.15 eV, and r²SCAN shows that the coarser mesh displaces its structure, that is corrected in the same way.", "caveats": ["In a magnetic alloy or element, B3LYP has several states of the d orbitals, and one of lower symmetry may lie below this one. In our tests in HSE06 one did in four of eight such metals, by 0.04 to 0.21 eV per atom."]}, "notes": ["B3LYP began from r²SCAN's result, and ran on a coarser k-mesh. Its energy is corrected to the usual mesh by the change that r²SCAN shows between the two, which in a metal leaves it uncertain by 5 to 20 meV per atom."], "structure": {"cell": {"a": 15.405, "b": 8.168, "c": 12.495, "beta": 108.08}, "sites": [["Fe", "4i", 0.0968, 0, 0.5128], ["Fe", "4i", 0.0977, 0, 0.8802], ["Fe", "4i", 0.4065, 0, 0.5113], ["Fe", "4i", 0.4149, 0, 0.1196], ["Fe", "8j", 0.1777, 0.2874, 0.2233], ["Al", "2a", 0, 0, 0], ["Al", "4h", 0, 0.2531, 0.5], ["Al", "4i", 0.0246, 0, 0.6726], ["Al", "4i", 0.1762, 0, 0.2223], ["Al", "4i", 0.2019, 0, 0.7317], ["Al", "4i", 0.2565, 0, 0.5312], ["Al", "4i", 0.2598, 0, 0.9781], ["Al", "4i", 0.4134, 0, 0.7129], ["Al", "4i", 0.4242, 0, 0.9196], ["Al", "4i", 0.4341, 0, 0.3283], ["Al", "8j", 0.0079, 0.2309, 0.1683], ["Al", "8j", 0.1303, 0.2167, 0.3899], ["Al", "8j", 0.1378, 0.2192, 0.0247], ["Al", "8j", 0.1766, 0.2744, 0.8344], ["Al", "8j", 0.1852, 0.2811, 0.6131]], "relaxed_in": "B3LYP", "starting_structure": "a calculated one from the Materials Project", "before_relaxation": {"space_group": "C2/m", "cell": {"a": 15.302, "b": 7.987, "c": 12.301, "beta": 107.75}, "sites": [["Fe", "4i", 0.0967, 0, 0.5145], ["Fe", "4i", 0.0979, 0, 0.8763], ["Fe", "4i", 0.4092, 0, 0.5121], ["Fe", "4i", 0.4154, 0, 0.118], ["Fe", "8j", 0.1806, 0.2944, 0.2231], ["Al", "2a", 0, 0, 0], ["Al", "4h", 0, 0.251, 0.5], ["Al", "4i", 0.0206, 0, 0.6709], ["Al", "4i", 0.1748, 0, 0.2184], ["Al", "4i", 0.1942, 0, 0.7283], ["Al", "4i", 0.2599, 0, 0.544], ["Al", "4i", 0.263, 0, 0.9627], ["Al", "4i", 0.4147, 0, 0.7135], ["Al", "4i", 0.426, 0, 0.9202], ["Al", "4i", 0.434, 0, 0.3266], ["Al", "8j", 0.0072, 0.2342, 0.1689], ["Al", "8j", 0.1318, 0.2133, 0.3906], ["Al", "8j", 0.1376, 0.2186, 0.0223], ["Al", "8j", 0.1778, 0.2797, 0.8352], ["Al", "8j", 0.1853, 0.2827, 0.6111]]}}, "values": {"volume_Å3_per_atom": 14.65, "density_g_per_cm3": 3.83, "formation_energy_eV_per_atom": -0.216, "band_gap_eV": 0.0, "magnetic_order": "ferrimagnetic", "net_spin_moment_μB_per_formula_unit": 1.22, "largest_atomic_spin_moment_μB": 1.77}, "notes_on_the_results": {"notes": ["Relaxed Fe₄Al₁₃: space group C2/m, 51 atoms in the primitive cell, 14.65 Å³ per atom, 3.83 g/cm³", "Neighbours: Fe1 has 10 Al at 2.40 to 2.76 Å and 1 Fe at 2.90 Å. Fe2 and Fe3 have 10 Al at 2.40 to 2.80 Å. Fe4 has 11 Al at 2.49 to 2.87 Å. Fe5 has 9 Al at 2.35 to 2.63 Å. Al1 has 2 Fe at 2.43 Å (180° apart) and 8 Al (4 at 2.72 and 4 at 2.80 Å). Al2 has 4 Fe (2 at 2.51 and 2 at 2.52 Å) and 8 Al at 2.77 to 2.93 Å. Al3 has 3 Fe (1 at 2.48, 1 at 2.49 and 1 at 2.57 Å) and 7 Al at 2.60 to 2.93 Å. Al4 has 2 Fe at 2.35 Å (179° apart) and 11 Al at 2.96 to 3.23 Å. Al5 has 4 Fe (2 at 2.48, 1 at 2.71 and 1 at 2.80 Å) and 7 Al at 2.60 to 2.93 Å. Al6 and Al7 have 2 Fe at 2.40 to 2.49 Å (166 to 169° apart) and 10 Al at 2.76 to 2.93 Å. Al8 has 4 Fe (1 at 2.49, 2 at 2.51 and 1 at 2.82 Å) and 7 Al at 2.54 to 2.76 Å. Al9 has 7 Al at 2.54 to 2.85 Å and 4 Fe (1 at 2.55, 2 at 2.63 and 1 at 2.67 Å). Al10 has 3 Fe (1 at 2.45, 1 at 2.53 and 1 at 2.64 Å) and 7 Al at 2.56 to 2.89 Å. Al11 has 3 Fe (1 at 2.44, 1 at 2.53 and 1 at 2.59 Å) and 9 Al at 2.72 to 3.11 Å. Al12, Al14 and Al15 have 3 Fe at 2.48 to 2.76 Å and 9 Al at 2.63 to 3.17 Å. Al13 has 3 Fe (1 at 2.43, 1 at 2.48 and 1 at 2.87 Å) and 9 Al at 2.66 to 3.08 Å.", "Formation energy: −0.216 eV per atom, from ferromagnetic bcc Fe (space group Im-3m) and fcc Al (space group Fm-3m).", "Magnetism: undecided, since a doubled cell would be over our limit of 80 atoms, and so no order that alternates from cell to cell was tried. The results here are for the lowest order that was found without doubling the cell, which is ferrimagnetic, with a net moment of 1.22 μB per formula unit (μ₀M = 0.057 T). That doubt is from r²SCAN's search. Spins are parallel out to 3.47 Å, and opposed in all of the Fe2–Fe4 pairs at 4.09 Å and in none of the Fe1–Fe3 pairs at 4.09 Å. The moments within atomic spheres, whose radii are about 0.4 of each atom's shortest bond and so grow with it, are Fe1 1.74, Fe2 −0.93, Fe3 1.67, Fe4 1.77, Fe5 −1.10, Al2 −0.06, Al4 0.06, Al6 −0.06 μB. This order is the lowest that a search in r²SCAN found from 20 collinear starts.", "A second start, with a U on the open shells, didn't converge in at least one of the states that were compared. So a lower state may have been missed, which can lie 0.2 eV per atom below this one. In a magnetic alloy or element, B3LYP has several states of the d orbitals, and one of lower symmetry may lie below this one. In our tests in HSE06 one did in four of eight such metals, by 0.04 to 0.21 eV per atom.", "r²SCAN had relaxed the crystal to 14.09 Å³ per atom.", "Band gap (B3LYP): none, so it is a metal."]}, "run_times": {"this_calculation": ["The learned potential PET-OMat, first guess at the structure, which DFT may not use (51 atoms): 12 s on 4 vCPUs (AMD EPYC).", "r²SCAN single point, 13 runs (51 atoms): from 15 s (64 k-points, light settings) to 4.7 min (48 k-points, spin-polarised, light settings) on 16 vCPUs, summing to 21 min.", "r²SCAN relaxation, 3 runs (51 atoms): from 28 s (72 k-points, 5 steps) to 2.0 min (64 k-points, spin-polarised, 7 steps) on 16 vCPUs (AMD EPYC), summing to 4.2 min.", "r²SCAN single point, 2 runs (51 atoms, 64 k-points, spin-polarised, light settings): 4.6 to 7.7 min each on 32 vCPUs (AMD EPYC).", "r²SCAN single point, 13 runs (51 atoms, spin-polarised): from 42 s (9 k-points) to 40 min (64 k-points, light settings) on 16 vCPUs, summing to 2.5 h.", "B3LYP single point, 4 runs (51 atoms, 9 k-points): from 4.5 min to 72 min (spin-polarised) on 16 vCPUs (AMD EPYC), summing to 3.3 h.", "B3LYP single point, with its SCF unconverged, 2 runs (51 atoms, 9 k-points, spin-polarised): 2.7 to 4.3 min each on 16 vCPUs (AMD EPYC).", "B3LYP relaxation, 2 runs (51 atoms, 9 k-points, spin-polarised, 8 steps): 1.9 to 2.4 h each on 16 vCPUs (AMD EPYC).", "Together these used 177 vCPU-hours."]}}